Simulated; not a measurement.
{"formula": "Cu3N", "space_group": "Pm-3m", "property": "point defect", "of": {"defect": "Zn on Cu's site"}, "method": {"name": "HSE06 supercell at one k-point, with the atoms held where r²SCAN left them after a search in PBEsol, and corrected for its size", "program": "VASP 6.6.1, with our DFT code for the band gap and the permittivities, and pydefect 0.10.1 for the correction", "known_error": "Twenty donors' levels were 0.13 eV from measured ones on average, but the eight deeper than 0.1 eV were 0.3 off and the worst 1.2."}, "notes": ["Charges from +1 to −1 were calculated, in a supercell of 64 atoms whose images lie 10.7 Å apart. There, at one mean-value k-point, away from Γ, VASP relaxed nine defect structures with PBEsol, and then, with r²SCAN, the best at each charge that the defect held. A relaxation stops, often at its first step in the second functional, once it is predicted to gain under 4 meV more in the first or 8 meV in the second, and that gain is counted. One that runs out of steps may have up to 50 meV left. The size correction (after Kumagai and Oba) uses a static permittivity of 12.9.", "Only the nearest neighbours are listed, so longer bonds may be left out.", "A shallow level's depth isn't the hybrid's own, since the model takes its mass and permittivity from the study in r²SCAN."], "caution": "The crystal's structure or ground state is in some doubt; see the notes after the results.", "structure": {"cell": {"a": 3.788}, "sites": [["Cu", "3c", 0, 0.5, 0.5], ["N", "1b", 0.5, 0.5, 0.5]], "relaxed_in": "r²SCAN", "starting_structure": "a measured one from the Crystallography Open Database"}, "values": {"host_band_gap_eV": 0.87, "stable_charges": [1, 0], "transition_levels": [{"charges": "+1/0", "above_valence_band_eV": 0.85, "below_conduction_band_eV": 0.02, "kind": "shallow donor"}]}, "ground_state": {"method": "r²SCAN", "program": "our DFT code", "energy_above_hull_meV_per_atom": 242, "magnetic_order": "none"}, "notes_on_the_results": {"notes": ["VASP then ran HSE06 on four of the defect's structures and on the perfect cell, with the atoms held. Those are the states that were stable in r²SCAN or might become so, and the hybrid hasn't tested any other charge. The valence-band top is the perfect cell's highest level, moved by r²SCAN's step from its k-point to the true top, and the gap of 0.9 eV is HSE06's by our DFT code.", "As the Fermi level rises through the gap, the defect's charge goes from +1 to 0. (+1/0) is shallow: no deeper state of its electron was found, and a hydrogen-like model with a calculated band mass of 0.22 free-electron masses binds it by roughly 0.018 eV. No negative state was found to be stable in the gap (though the crossing (+1/−1) lies only 0.37 eV inside the conduction band).", "Counting from the valence-band top, the study from r²SCAN's energies, in the same gap, has (+1/0) shallow, about 0.018 eV from the conduction-band bottom by a hydrogen-like model.", "At a charge of +1, it has 2 N at 1.91 Å, where Cu had 2 N at 1.89 Å.", "The remaining notes are on the crystal's structure and ground state.", "Learned potentials relaxed some other structures of this formula and put them higher, and DFT didn't calculate them, so one may still be lower.", "In r²SCAN, a gap as narrow as this crystal's is often half the real one, or less."]}, "run_times": {"this_property": ["Our DFT code, r²SCAN single point (4 atoms, 256 k-points): 4 s on 4 vCPUs (AMD EPYC).", "Our DFT code, HSE06 single point with band energies (4 atoms, 256 k-points, bands at 1 k-point): 12 s on 16 vCPUs (AMD EPYC).", "Our DFT code, HSE06 single point (4 atoms, 256 k-points): 6 s on 16 vCPUs (AMD EPYC).", "Our DFT code, r²SCAN single point with band energies (4 atoms, 500 k-points, bands at 4 k-points): 5 s on 4 vCPUs (AMD EPYC).", "Our DFT code, r²SCAN DFPT Γ-point phonons, permittivity and Born charges with their ground state (4 atoms, 500 k-points, 5,324-point k-mesh for the density and further k-points of its own for the field's response): 89 s on 4 vCPUs (Intel Xeon).", "pydefect, finite-size charge corrections, 11 runs: 2 to 4 s each on 4 vCPUs (AMD EPYC), summing to 32 s.", "Its runs, timed or not, include those on the perfect crystal, and the semilocal search for the defect's structures."]}}